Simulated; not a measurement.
{"material": "amorphous Si₆₇B₁₉Al₁₄ oxynitride with 60% N", "nominal_atomic_percent": {"Al": 5.81, "B": 7.88, "N": 35.12, "O": 23.41, "Si": 27.78}, "how_its_cells_were_made": "The learned potential PET-MAD-S 1.6 cooled 6 melts of about 101 atoms (starting temperature 4000 to 4300 K) at 110 to 120 K/ps, with its pressure corrected to DFT's, to 45% of their starting temperature, and then to 300 K in a few ps. VASP, in r²SCAN+rVV10 without spin, then relaxed each glass's atoms and volume at 0 K. Springs kept the hot anions from pairing. So fast a quench leaves more disorder than a real glass has, and the composition may really crystallise or unmix.", "caution": "Some of these results are doubtful; see the notes after them.", "cell": "Number 1 of 6. One cell's values scatter about the glass's.", "atoms_in_the_cell": {"Al": 6, "B": 8, "N": 36, "O": 23, "Si": 28}, "structure": {"method": "A learned potential's quench, last relaxed in r²SCAN+rVV10 by our DFT code.", "cubic_cell_side_angstrom": 10.673, "positions_angstrom": {"Al": [[5.56, 5.8, 8.15], [6.67, 2.08, 2.28], [3.1, 8.31, 3.98], [1.78, 4.18, 3.98], [4.61, 0.73, 4.29], [2.6, 5.97, 6.09]], "B": [[4.16, 9.77, 2.05], [7.17, 3.86, 8.61], [0.48, 6.01, 10.34], [5.18, 3.17, 5.09], [6.95, 0.19, 0.27], [4.08, 3.55, 3.02], [6.4, 6.8, 2.9], [9.41, 2.69, 2.25]], "N": [[4.37, 2.08, 5.63], [6.72, 9.75, 7.95], [1.81, 3.68, 10.43], [0.81, 6.59, 6.25], [10.55, 2.31, 1.66], [6.5, 6.1, 4.16], [3.69, 6.79, 4.9], [0.97, 5.83, 0.99], [6.62, 3.01, 5.08], [3.49, 6.16, 0.11], [4.74, 2.16, 2.73], [6.78, 1.19, 9.91], [5.13, 6.31, 2.39], [4.89, 8.65, 1.44], [8.94, 7.03, 4.75], [2.09, 4.25, 5.81], [9.21, 4.58, 5.53], [4.52, 4.14, 4.25], [7.34, 7.91, 2.53], [2.98, 4.27, 2.39], [7.13, 9.39, 10.61], [10.45, 7.99, 2.58], [6.89, 5.83, 6.8], [8.34, 2.9, 3.02], [9.84, 2.57, 9.84], [5.93, 4.0, 9.03], [6.79, 0.24, 1.7], [3.92, 9.91, 3.47], [8.42, 3.99, 8.18], [8.65, 1.74, 5.58], [6.15, 0.13, 5.26], [2.53, 7.55, 2.4], [2.69, 2.64, 7.92], [0.63, 5.62, 3.68], [1.21, 6.65, 9.2], [4.17, 2.31, 10.51]], "O": [[9.35, 6.38, 7.66], [3.92, 0.02, 1.08], [1.05, 2.56, 4.03], [8.92, 0.65, 8.01], [4.55, 8.93, 6.67], [6.53, 3.15, 0.92], [1.99, 9.11, 7.21], [9.24, 9.61, 3.88], [6.62, 1.7, 7.41], [6.87, 8.31, 5.67], [10.53, 10.45, 6.23], [3.7, 6.08, 7.95], [0.25, 2.24, 6.89], [3.49, 8.42, 9.12], [0.72, 0.09, 2.87], [3.81, 0.3, 7.98], [1.58, 1.29, 10.07], [0.38, 4.47, 7.98], [2.31, 1.77, 1.85], [9.94, 5.43, 10.0], [6.11, 7.19, 9.12], [1.36, 9.08, 4.64], [2.37, 0.59, 5.88]], "Si": [[6.05, 9.5, 6.32], [6.54, 9.13, 1.57], [3.4, 1.49, 6.85], [3.97, 7.18, 1.49], [1.03, 1.64, 2.75], [1.38, 3.4, 7.03], [3.82, 1.58, 1.37], [1.36, 10.01, 6.03], [3.48, 9.39, 7.82], [10.32, 5.98, 5.01], [8.44, 5.19, 6.98], [9.84, 4.01, 9.17], [0.98, 6.75, 2.41], [2.7, 2.43, 9.61], [4.79, 5.82, 4.03], [0.3, 6.25, 7.78], [0.13, 9.41, 3.45], [2.41, 4.86, 0.85], [0.54, 2.43, 0.02], [9.77, 1.15, 6.7], [5.82, 2.68, 10.24], [6.95, 1.51, 5.83], [7.35, 0.65, 8.4], [2.96, 6.84, 9.3], [6.62, 8.67, 9.21], [7.3, 6.8, 5.41], [8.34, 3.26, 4.76], [8.86, 8.06, 3.38]]}}, "density": {"method": "The volume that VASP's r²SCAN+rVV10 gave after the learned potential's quench.", "known_error": "It was 4% from the measured density (root mean square) in 45 oxide glasses and dense films.", "g_per_cm3": 2.6}, "thermal_conductivity": {"method": "Calculated by the harmonic theory of Allen and Feldman, in r²SCAN+rVV10 without spin, by our plane-wave PAW DFT code. That relaxed the cell's atoms again at its volume, to 0.003 eV/Å, and found its force constants by perturbation theory, at 500 eV and Γ. They were interpolated to 4×4×4 wavevectors, with the long-ranged forces of the Born charges. A mode's diffusivity sums its couplings to the others by the heat flux, and we gave that sum's delta function a Gaussian's standard deviation of 1.8 meV, which is four spacings of the lower half of the modes. The modes have Bose–Einstein statistics, and the structure is frozen at every temperature. Anharmonicity, the long free paths of sound waves, any electrons' heat and a film's interfaces are left out.", "known_error": "It usually reads low, and it failed its check on films. For about 55 bulk oxide glasses at room temperature, it gave a median 0.8 of the measured value, and 0.65 to 1.1 for eight in ten. About a quarter of those were measured as diffusivities, which we multiplied by our own heat capacities. For 19 oxide and nitride films the median was 0.8 too, but that range was 0.5 to 1.6, and it predicted the changes between one laboratory's films no better than assuming none. In–Zn and In–Ga–Zn oxides read 0.45 to 0.75, and no oxide of Hf or Zr could be checked. Other temperatures are nearly unchecked, and the cold values can be much lower still, as Si₃N₄'s was at 100 K.", "at_300_k_w_per_m_k": 1.05, "along_x_y_and_z_at_300_k_w_per_m_k": [1.1, 0.987, 1.07], "by_temperature_w_per_m_k": {"100 K": 0.409, "150 K": 0.642, "200 K": 0.82, "250 K": 0.953, "300 K": 1.05, "400 K": 1.19, "500 K": 1.27, "600 K": 1.32}}, "dielectric_response": {"method": "Perturbation theory in r²SCAN+rVV10 by our DFT code, on a shifted 2×2×2 mesh, with the ions' part from the harmonic modes at Γ. One soft mode can dominate that part in a cell.", "known_error": "These weren't themselves checked against measurements. In 356 oxide cells both constants were a median 2% above those of a method in VASP, whose static constant erred by about 25% against measured oxides. That one was 1.6 to 1.8 times too high for five of nine films with much La or Zr, and only 0.4 to 0.6 of the four highest measured constants, those of Nb₂O₅, SrTa₂O₆, LaLuO₃ and a bismuth borate.", "electronic_dielectric_constant": 3.22, "static_dielectric_constant": 6.32, "mean_born_charges_e": {"Al": 2.75, "B": 1.93, "N": -2.2, "O": -1.84, "Si": 3.19}}, "notes_on_the_results": {"caution": ["In this cell, as last relaxed in r²SCAN+rVV10 by our DFT code, boron has only two neighbours within 2 Å at 2 of 8 sites. The learned potential's fast quench often leaves such atoms, which a real glass needn't have. In r²SCAN+rVV10, cells with them typically have a harmonic mode at 1,800 to 2,100 cm⁻¹, which cells without them lack."]}, "run_times": ["r²SCAN+rVV10 relaxation, perturbation theory with a field and Allen–Feldman sums in our DFT code (101 atoms): 441 s on 16 vCPUs (AMD EPYC)."]}